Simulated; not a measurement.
{"formula": "SrZnO2", "space_group": "Pna2_1", "property": "electric field gradients and quadrupole couplings", "method": {"name": "r²SCAN", "program": "dft", "known_error": "In our tests on 74 crystals, 83 quadrupole couplings of various elements lay typically 10% from the measured ones, and within 25% four times in five, though small ones can be far off."}, "notes": ["The gradients are for atoms at rest. Vzz is the tensor's principal value of largest size. A coupling is the size of eQVzz/h, for the isotope's tabulated quadrupole moment Q (Stone, IAEA, INDC(NDS)-0833, 2021). A site's number counts its element's sites in the structure's order.", "The remaining notes are on the crystal's structure and ground state.", "The gap of an oxide of Zn, Cd, In or tetravalent Sn in r²SCAN is often half the real one."], "caution": "Some of these results are doubtful; see the notes after them.", "structure": {"cell": {"a": 6.274, "b": 7.218, "c": 5.542}, "sites": [["Sr", "4a", 0.1265, 0.1138, 0], ["Zn", "4a", 0.0728, 0.6309, 0.013], ["O", "4a", 0.0185, 0.5996, 0.3608], ["O", "4a", 0.1132, 0.1506, 0.4434]], "relaxed_in": "r²SCAN", "starting_structure": "a calculated one from the Alexandria database"}, "values": {"sites": {"Sr": {"Vzz_1e21_V_per_m2": -3.74, "asymmetry": 0.91, "isotope": "87Sr", "quadrupole_coupling_size_MHz": 27.6, "highest_NQR_line_MHz": 4.28}, "Zn": {"Vzz_1e21_V_per_m2": -2.1, "asymmetry": 0.26, "Vzz_axis": "at 40° to its shortest bond (to O)", "isotope": "67Zn", "quadrupole_coupling_size_MHz": 6.2, "highest_NQR_line_MHz": 1.84}, "O1": {"Vzz_1e21_V_per_m2": 5.27, "asymmetry": 0.78, "isotope": "17O", "quadrupole_coupling_size_MHz": 3.26, "highest_NQR_line_MHz": 0.894}, "O2": {"Vzz_1e21_V_per_m2": 5.8, "asymmetry": 0.41, "isotope": "17O", "quadrupole_coupling_size_MHz": 3.59, "highest_NQR_line_MHz": 1.04}}}, "ground_state": {"method": "r²SCAN", "program": "dft", "energy_above_hull_meV_per_atom": 87, "magnetic_order": "none"}, "notes_on_the_results": {"notes": ["Where the asymmetry is near 1, Vzz's sign and axis say little.", "The remaining notes are on the crystal's structure and ground state.", "The crystal lies 87 meV per atom above another structure of this formula, a measured one (COD 1540012) in space group Pnma."]}, "run_times": {"this_property": ["r²SCAN single point with electric field gradients (16 atoms, 160 k-points): 42 s on 4 vCPUs (AMD EPYC)."]}}